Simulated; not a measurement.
{"formula": "KMgTiCl6", "space_group": "C2/c", "property": "phonon spectrum", "method": {"name": "harmonic phonons by finite displacements in r²SCAN+U+rVV10", "program": "The DFT code for the forces and phonopy 4.13 for the dynamical matrices, with our own scripts for the force constants, their interpolation and the sums", "known_error": "In our tests of r²SCAN on magnetic insulators, mostly with a U, the highest optical frequency at Γ, without any longitudinal shift, was typically 1% from the measured one and at worst 35% (17 crystals), and the entropy, which lacks the spins' part, up to 22% too low (4). Those tests had phonopy's usual interpolation, and not this one, which hasn't been tested against measurement. It's least sure for the softest sound waves, which it can make too stiff or too soft, and so for the displacements, above all in layers, chains or molecules."}, "notes": ["The force constants are from frozen waves at 6 distinct wavevectors, on a superlattice that is at least 12 Å across.", "The LO–TO splitting is from Born charges and ε∞ found by perturbation theory with PBEsol+U, on the crystal as relaxed in PBEsol+U, with a U of 4 eV on Ti, so the longitudinal modes and the highest frequency are less sure than the rest.", "The sums over the modes are given whether or not the crystal survives to each temperature, and leave out anharmonicity, thermal expansion and the spins' part.", "An instability between the calculated wavevectors could be missed, as could a weak one to a uniform strain.", "The Debye temperature is that of a Debye spectrum with the same mean frequency, and can lie far from the usual one, which rests on the sound waves.", "Wavevectors q are in the reciprocal axes of the conventional cell. After ≡ comes the shortest equivalent one.", "The remaining notes are on the crystal's structure and ground state.", "The crystal's structure is within 0.1 Å of space group P-31c.", "In our tests on five chlorides and bromides, the gap in r²SCAN with a U was up to 1.5 eV too narrow.", "r²SCAN+U+rVV10 can choose the wrong magnetic order, or give one to a crystal that really has none.", "A U can give moments to a compound with one d electron that really has none, as it does the metal SrVO₃, and VO₂, whose ions really pair.", "With a U, an order of the d orbitals can distort a crystal far more than it really does."], "caution": "Some of these results are doubtful; see the notes after them.", "structure": {"cell": {"a": 6.419, "b": 11.102, "c": 13.423, "beta": 90.18}, "sites": [["K", "4a", 0, 0, 0], ["Mg", "4e", 0, 0.3298, 0.25], ["Ti", "4e", 0, 0.6657, 0.25], ["Cl", "8f", 0.1297, 0.4985, 0.8536], ["Cl", "8f", 0.1789, 0.1876, 0.8539], ["Cl", "8f", 0.1903, 0.184, 0.3558]], "relaxed_in": "r²SCAN+U+rVV10 (U = 1.4 eV on Ti)", "starting_structure": "a calculated one from the Alexandria database"}, "values": {"has_imaginary_modes": false, "highest_frequency_cm-1": 389, "optical_frequencies_at_gamma_cm-1": [38, 39, 42, 68, 71, 72, 78, 79, 93, 97, 98, 102, 103, 110, 111, 122, 125, 126, 129, 129, 134, 134, 136, 145, 163, 173, 175, 187, 190, 202, 208, 212, 215, 224, 226, 238, 242, 259, 259, 269, 270, 270, 271, 286, 289, 302, 304, 317, 319, 351, 388], "frequencies_at_zone_boundary_cm-1": {"q = (1/2, 1/2, 0)": [23, 25, 40, 42, 51, 70, 75, 77, 79, 83, 84, 92, 93, 99, 104, 109, 110, 115, 119, 125, 127, 130, 133, 135, 147, 149, 153, 158, 164, 168, 182, 183, 201, 207, 216, 216, 231, 232, 244, 248, 258, 258, 280, 284, 284, 286, 294, 305, 314, 322, 328, 330, 337, 349], "q = (1, 0, 0) ≡ (0, 1, 0)": [23, 27, 35, 40, 47, 75, 75, 78, 78, 83, 89, 94, 95, 101, 106, 107, 112, 113, 116, 117, 128, 129, 131, 134, 140, 149, 153, 168, 171, 177, 182, 184, 200, 200, 210, 210, 230, 230, 244, 248, 258, 258, 273, 277, 284, 286, 300, 310, 314, 323, 327, 330, 340, 356], "q = (1/2, 1/2, 1/2)": [25, 26, 46, 48, 54, 55, 75, 76, 84, 85, 89, 91, 96, 97, 100, 100, 109, 114, 124, 125, 127, 129, 139, 141, 142, 145, 158, 159, 162, 164, 182, 183, 204, 205, 215, 217, 232, 232, 246, 246, 258, 258, 281, 282, 285, 285, 298, 298, 320, 320, 329, 331, 342, 342], "q = (0, 0, 1/2)": [25, 25, 26, 26, 31, 31, 75, 75, 76, 76, 85, 85, 98, 98, 100, 100, 110, 110, 123, 123, 128, 128, 132, 132, 134, 134, 162, 162, 174, 174, 188, 188, 205, 205, 214, 214, 225, 225, 240, 240, 259, 259, 270, 270, 270, 270, 288, 288, 303, 303, 318, 318, 389, 389], "q = (1, 0, 1/2) ≡ (0, 1, 1/2)": [26, 26, 42, 42, 53, 53, 76, 76, 88, 88, 93, 93, 96, 96, 101, 101, 110, 110, 119, 119, 128, 128, 136, 136, 142, 142, 160, 160, 175, 175, 184, 184, 202, 202, 208, 208, 230, 230, 246, 246, 258, 258, 274, 274, 285, 285, 304, 304, 320, 320, 328, 328, 348, 348]}, "dispersion_cm-1": {"(ζ, 0, 0)": {"ζ = 0": [0, 0, 0, 38, 39, 42, 68, 72, 73, 78, 79, 93, 97, 98, 103, 109, 110, 111, 123, 125, 126, 129, 129, 134, 134, 136, 145, 163, 173, 175, 187, 190, 202, 208, 212, 216, 224, 226, 238, 242, 259, 261, 270, 270, 271, 286, 289, 301, 304, 317, 319, 344, 353, 388], "ζ = 1/2*": [34, 37, 52, 54, 60, 65, 69, 71, 74, 74, 83, 88, 95, 99, 101, 104, 106, 115, 119, 126, 133, 135, 137, 142, 142, 145, 153, 162, 166, 170, 185, 186, 190, 190, 221, 222, 236, 236, 246, 246, 260, 260, 276, 278, 285, 286, 293, 295, 317, 321, 332, 332, 338, 349], "ζ = 1": [23, 27, 35, 40, 47, 75, 75, 78, 78, 83, 89, 94, 95, 101, 106, 107, 112, 113, 116, 117, 128, 129, 131, 134, 140, 149, 153, 168, 171, 177, 182, 184, 200, 200, 210, 210, 230, 230, 244, 248, 258, 258, 273, 277, 284, 286, 300, 310, 314, 323, 327, 330, 340, 356]}, "(0, ζ, 0)": {"ζ = 0": [0, 0, 0, 38, 39, 42, 68, 71, 73, 78, 79, 93, 97, 99, 102, 110, 111, 112, 122, 125, 126, 129, 130, 134, 134, 136, 145, 163, 173, 175, 187, 190, 202, 208, 212, 215, 224, 226, 238, 242, 259, 259, 269, 270, 271, 286, 289, 302, 304, 312, 319, 351, 356, 388], "ζ = 1/2*": [15, 25, 35, 40, 57, 62, 69, 75, 76, 76, 80, 85, 92, 96, 97, 103, 112, 115, 116, 124, 130, 133, 134, 141, 142, 152, 156, 163, 169, 172, 186, 189, 190, 192, 212, 217, 227, 228, 243, 245, 258, 258, 270, 272, 283, 286, 296, 311, 313, 313, 328, 338, 356, 359], "ζ = 1": [23, 27, 35, 40, 47, 75, 75, 78, 78, 83, 89, 94, 95, 101, 106, 107, 112, 113, 116, 117, 128, 129, 131, 134, 140, 149, 153, 168, 171, 177, 182, 184, 200, 200, 210, 210, 230, 230, 244, 248, 258, 258, 273, 277, 284, 286, 300, 310, 314, 323, 327, 330, 340, 356]}, "(0, 0, ζ)": {"ζ = 0": [0, 0, 0, 38, 39, 42, 71, 72, 76, 78, 79, 93, 97, 98, 102, 103, 110, 111, 122, 125, 126, 129, 129, 134, 134, 136, 145, 173, 175, 176, 187, 190, 202, 208, 212, 215, 224, 226, 238, 242, 259, 259, 269, 270, 270, 271, 286, 289, 302, 304, 317, 319, 386, 388], "ζ = 1/4*": [13, 13, 17, 35, 35, 39, 73, 73, 77, 78, 78, 94, 94, 98, 101, 101, 110, 110, 122, 125, 127, 128, 130, 134, 134, 135, 151, 172, 173, 175, 188, 189, 203, 207, 213, 215, 224, 225, 239, 242, 259, 259, 269, 270, 270, 271, 287, 289, 302, 303, 317, 319, 387, 389], "ζ = 1/2": [25, 25, 26, 26, 31, 31, 75, 75, 76, 76, 85, 85, 98, 98, 100, 100, 110, 110, 123, 123, 128, 128, 132, 132, 134, 134, 162, 162, 174, 174, 188, 188, 205, 205, 214, 214, 225, 225, 240, 240, 259, 259, 270, 270, 270, 270, 288, 288, 303, 303, 318, 318, 389, 389]}}, "density_of_states": {"bin_width_cm-1": 20, "percent_of_modes": [0, 4, 4, 9, 9, 8, 10, 6, 5, 6, 5, 4, 7, 4, 6, 4, 5, 3, 1, 0]}, "mean_frequency_cm-1": 175, "mean_frequency_by_element_cm-1": {"K": 113, "Mg": 238, "Ti": 229, "Cl": 166}, "debye_temperature_of_the_mean_frequency_K": 336, "widest_gap_cm-1": 9, "branch_groups": [{"branches": 40, "range_cm-1": [0, 248], "kinetic_energy_percent": {"Cl": 73, "K": 15}}, {"branches": 2, "range_cm-1": [257, 261], "kinetic_energy_percent": {"Cl": 50, "Mg": 35, "Ti": 15}}, {"branches": 12, "range_cm-1": [269, 389], "kinetic_energy_percent": {"Cl": 48, "Mg": 26, "Ti": 25}}], "zero_point_energy_meV_per_atom": 32.5, "vibrational_free_energy_meV_per_atom": {"50 K": 32, "100 K": 27, "200 K": 7, "298 K": -24, "600 K": -161, "1000 K": -402}, "vibrational_entropy_J_per_K_mol_atoms": {"50 K": 4.8, "100 K": 12.7, "200 K": 25.6, "298 K": 34.6, "600 K": 51.3, "1000 K": 63.9}, "isochoric_heat_capacity_J_per_K_mol_atoms": {"50 K": 7.8, "100 K": 15.3, "200 K": 21.4, "298 K": 23.2, "600 K": 24.5, "1000 K": 24.8}, "isochoric_specific_heat_at_298_K_J_per_g_K": 0.644, "mean_on_site_force_constant_N_per_m": {"K": 34, "Mg": 93, "Ti": 181, "Cl": 73}, "rms_displacement_along_one_axis_at_298_K_Å": {"K": 0.163, "Mg": 0.154, "Ti": 0.142, "Cl": 0.179}, "rms_displacement_along_one_axis_at_0_K_Å": {"K": 0.067, "Mg": 0.065, "Ti": 0.051, "Cl": 0.066}, "rms_displacement_by_axis_at_298_K_Å": {"K": {"a": 0.171, "b": 0.171, "c": 0.144}, "Mg": {"a": 0.132, "b": 0.131, "c": 0.193}, "Ti": {"a": 0.127, "b": 0.12, "c": 0.172}, "Cl": {"a": 0.165, "b": 0.165, "c": 0.204}}}, "ground_state": {"method": "r²SCAN+U+rVV10", "program": "dft", "energy_above_hull_meV_per_atom": 3, "magnetic_order": "ferromagnetic", "kind_of_order_is_decided_in_this_method": false}, "notes_on_the_results": {"notes": ["For the interpolation, each force constant, apart from the dipoles' part, which is summed by Ewald's method, is shared among its pair's periodic images, with weights that fall as the seventh power of their distance, and the shares are then adjusted to meet Born and Huang's conditions of rotational invariance and zero stress. That leaves the modes at the superlattice's own wavevectors as they were calculated.", "The optical frequencies at Γ are without the shift of the longitudinal modes, which takes none above the highest.", "The zone's boundary is listed only where a wave doubles the cell. The softest mode there has 84% of its kinetic energy on Cl and 10% on Ti. Cl moves furthest.", "The forces are those of its calculated ferromagnetic order at 0 K.", "Its d or f orbitals are ordered, and how its modes split depends on which of their states the search found.", "The dispersion's lines are in the reciprocal axes of the conventional cell, and run from Γ up to the wave that doubles the primitive cell. A point with * is interpolated, which is least sure for the lowest branches, and can make a real mode imaginary, or an imaginary one real. At ζ = 0 the longitudinal modes have their shift for that direction.", "The remaining notes are on the crystal's structure and ground state.", "The crystal's relaxation began in space group P-31c with 18 atoms in the primitive cell, and didn't keep that symmetry.", "The magnetic order is undecided, since the lowest states are too close to rank with confidence."]}, "run_times": {"this_property": ["r²SCAN+U+rVV10 single point, 134 runs (spin-polarised): from 25 s (18 atoms, 64 k-points) to 8.8 min (36 atoms, 32 k-points) on 16 vCPUs, summing to 5.0 h.", "PBEsol+U single point, 4 runs (18 atoms, spin-polarised): from 10 s to 15 s (both of those: 12 k-points, light settings) on 4 vCPUs, summing to 55 s.", "PBEsol+U search for the lowest filling of the orbitals, 2 runs (18 atoms, 9 k-points, spin-polarised, light settings): 13 to 46 s each on 4 vCPUs.", "PBEsol+U relaxation, 2 runs (18 atoms, spin-polarised): 11 s (96 k-points, 2 steps) and 27 s (24 k-points, 7 steps) on 16 vCPUs.", "PBEsol+U single point with band energies, 3 runs (18 atoms, 96 k-points, spin-polarised): from 23 s (bands at 15 k-points) to 65 s (bands at 17 k-points) on 16 vCPUs (Intel Xeon), summing to 1.9 min.", "PBEsol+U DFPT permittivity and Born charges with their ground state (18 atoms, 32 k-points, spin-polarised): 4.4 min on 16 vCPUs (Intel Xeon).", "phonopy, phonon spectrum and thermal properties from given force constants (18 atoms): 10 s on 4 vCPUs (Intel Xeon).", "phonopy, phonon spectrum and thermal properties from given force constants (18 atoms): 19 s on 1 vCPU (Intel Xeon).", "phonopy, phonon density of states from given force constants (18 atoms): 5 s on 1 vCPU (Intel Xeon).", "phonopy, phonon dispersion from given force constants (18 atoms): 1 s on 1 vCPU (Intel Xeon).", "Together these used 82 vCPU-hours."]}}